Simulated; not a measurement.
{"formula": "Li2GdDyF8", "space_group": "I-4", "property": "relaxed structure and formation energy", "method": {"name": "r²SCAN", "program": "our DFT code", "known_error": "On compounds of trivalent lanthanides with 4f in the core in our tests, it missed measured volumes by 1.5% and five formation enthalpies by 0.1 eV per atom on average. Its competing phases and elements may have used any of our builds. Put on one zero, their energies agreed within 0.13 meV per atom in nine of ten, but about one magnetic run in fifty ended in another state."}, "notes": ["A learned potential took the relaxation's first steps, and DFT finished it. No distortion of lower symmetry was looked for, except any that an order of spins or orbitals brings, so the crystal may be unstable against one.", "The hull is built from a list of measured and predicted phases of these elements, in the same method. Most of those were relaxed by a learned potential and then loosely by DFT, which in a few left the potential's cell as it was.", "A label such as Li1 counts that element's sites, in the structure's order.", "Our list of phases has no other structure of this formula, so none was compared.", "Dy is calculated as trivalent, with its 4f electrons held in the core, so their moment and levels are left out. Its PAW file is pslibrary's, regenerated with an added f projector that was set by agreement with VASP.", "Holding 4f in the core leaves false steps in formation energy from one lanthanide to the next. The energy above the hull mostly cancels these steps. A frozen 4f shell overstates the lanthanides' contraction. In our r²SCAN tests against measured cells, insulators' volumes were typically 2% too large with Pr or Nd and 1 to 2% too small with Dy to Tm, against 0.5% too large with Y, La or Lu.", "The gap in r²SCAN is usually too narrow, but the 4f levels that are left out, above all Pr's and Tb's, can really lie inside a wide gap, and make the real one narrower still.", "r²SCAN can choose the wrong magnetic order, or give one to a crystal that really has none."], "caution": "Some of these results are doubtful; see the notes after them.", "values": {"formation_energy_eV_per_atom": -4.042, "energy_above_hull_meV_per_atom": 2, "band_gap_eV": 6.57, "gap_is_direct": false, "least_direct_gap_eV": 6.94, "density_g_per_cm3": 5.55, "volume_Å3_per_atom": 12.1, "magnetic_order_without_the_4f_moments_of_Dy": "ferromagnetic", "kind_of_order_is_decided_in_this_method": false, "net_moment_without_the_4f_moments_of_Dy_μB_per_formula_unit": 7.0, "dimensions_of_bonding": 3, "is_polar": false, "nearest_neighbours_Å": {"Li–F": 1.89, "Dy–F": 2.24, "Gd–F": 2.29}, "neighbours": {"Li1": "4 F at 1.89 Å [LiF₄ tetrahedron, angles 103 to 124°]", "Li2": "4 F at 1.89 Å [LiF₄ tetrahedron, angles 102 to 126°]", "Gd": "8 F (4 at 2.29 and 4 at 2.34 Å) [GdF₈ triangular dodecahedron]", "Dy": "8 F (4 at 2.24 and 4 at 2.30 Å) [DyF₈ triangular dodecahedron]", "F1": "1 Li at 1.89 Å, 1 Gd at 2.29 Å and 1 Dy at 2.30 Å", "F2": "1 Li at 1.89 Å, 1 Dy at 2.24 Å and 1 Gd at 2.34 Å"}, "shortest_distances_of_other_pairs_Å": {"Li–Gd": 3.66, "Li–Dy": 3.66, "Li–Li": 3.75, "Gd–Dy": 3.75}, "lowest_mixture_of_other_formulas": [{"formula": "LiDyF4", "space_group": "I4_1/a", "share_of_atoms": 0.5, "formation_energy_eV_per_atom": -4.09, "structure_is_by_analogy": true}, {"formula": "GdF3", "space_group": "Pnma", "share_of_atoms": 0.333, "formation_energy_eV_per_atom": -4.412, "structure_is_by_analogy": true}, {"formula": "LiF", "space_group": "Fm-3m", "share_of_atoms": 0.167, "formation_energy_eV_per_atom": -3.171, "structure_is_from": "the Materials Project"}], "energy_above_that_mixture_meV_per_atom": 2}, "structure": {"cell": {"a": 5.18, "c": 10.827}, "sites": [["Li", "2a", 0, 0, 0], ["Li", "2c", 0, 0.5, 0.25], ["Gd", "2b", 0, 0, 0.5], ["Dy", "2d", 0, 0.5, 0.75], ["F", "8g", 0.1582, 0.2799, 0.9177], ["F", "8g", 0.1657, 0.7798, 0.329]], "relaxed_in": "r²SCAN", "before_relaxation": {"source": "a calculated one from the Alexandria database", "space_group": "I-4", "cell": {"a": 5.263, "c": 10.928}, "sites": [["Li", "2a", 0, 0, 0], ["Li", "2c", 0, 0.5, 0.25], ["Gd", "2b", 0, 0, 0.5], ["Dy", "2d", 0, 0.5, 0.75], ["F", "8g", 0.1624, 0.2813, 0.9173], ["F", "8g", 0.1688, 0.781, 0.3299]]}}, "notes_on_the_results": {"notes": ["Through its 4 F, each Li shares corners with 4 Gd and 4 Dy. Through its 8 F, Gd shares edges with 4 Dy, and corners with 8 Li. Through its 8 F, Dy shares edges with 4 Gd, and corners with 8 Li.", "The formation energy is relative to bcc Li, ferromagnetic hcp Gd, hcp Dy (taken without spin, though weak 5d moments would lower that metal by about 20 meV per atom in r²SCAN with 4f frozen) and F₂ molecules.", "The magnetic order is undecided, since the lowest states are too close to rank with confidence.", "The band gap runs from the top of the valence bands at a point near k = (0.24, 0.29, 1) in the majority spin to the bottom of the conduction bands at a point near k = (0.26, 0.28, 0.02) in the other. The least direct gap within one spin lies at the zone-boundary point k = (0, 0, 1). Here k is in the reciprocal axes of the conventional cell."]}, "run_times": {"relaxation_and_ground_state": ["The learned potential PET-OMat, first guess at the structure, which DFT may not use (12 atoms): 9 s on 4 vCPUs (Intel Xeon).", "Our DFT code, r²SCAN single point, 6 runs (spin-polarised): from 13 s (12 atoms, 4×4×4 k-mesh, light settings) to 58 s (12 atoms, 256 k-points) on 4 vCPUs (Intel Xeon), summing to 3.0 min.", "Our DFT code, r²SCAN single point, 2 runs (24 atoms, spin-polarised): 7 s (32 k-points, light settings) and 60 s (128 k-points) on 16 vCPUs.", "Our DFT code, r²SCAN relaxation (12 atoms, 75 k-points, spin-polarised, 5 steps): 6 s on 16 vCPUs (AMD EPYC).", "Our DFT code, r²SCAN single point with band energies, 2 runs (12 atoms, 256 k-points, spin-polarised): 6 s (bands at 31 k-points) and 16 s (bands at 82 k-points) on 16 vCPUs.", "Together these used 38 vCPU-minutes."]}}